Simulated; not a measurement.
{"formula": "C12H8ClNO5S", "space_group": "P-1", "property": "orbital make-up of the electronic states", "method": {"name": "r²SCAN+rVV10, with Löwdin's projections of the states", "program": "our DFT code", "known_error": "In our tests on 61 crystals, our DFT code and VASP agreed within 0.05 eV on a centre and 1 point on a share nine times in ten, but another choice of orbitals often changes a share by 10 to 60% of itself, and typically moves a centre by 0.1 eV, or by 0.3 for an early metal's d and 0.7 for a metal's p."}, "notes": ["Our DFT code projects the states on free atoms' orbitals, made orthogonal by Löwdin's method, and our own script averages over energy, so counts and shares are approximate.", "A shell's centre is the mean energy of the middle 80% of its filled states, over all its element's atoms, and its marks are the means around their 10% and 90% points. Its count includes its share of the bonds, so a formally empty shell has one too.", "Energies are from the valence-band top, and states are counted down to −12 eV. A shell may have gaps between its marks, so its centre is a mean and needn't be a level. Weight in a distant band can pull a mark far out, and the centre too.", "The shares of the highest filled and the lowest empty state are means over any states that are degenerate with them. Those within 0.3 eV can differ, since a flatter band nearby can outweigh that state.", "The rest of the states lies in shells that aren't named, such as most elements' outer s, or in no orbital, as between the atoms.", "The remaining notes are on the crystal's structure and ground state.", "In a crystal of molecules, the gap in r²SCAN+rVV10 was typically 35 to 45% narrower than by G₀W₀ in our tests."], "caution": "Some of these results are doubtful; see the notes after them.", "values": {"filled_shells": {"C 2p": {"electrons_per_atom": 2.8, "centre_eV": -4.58, "lower_mark_eV": -9.3, "upper_mark_eV": -0.8}, "H 1s": {"electrons_per_atom": 0.7, "centre_eV": -5.59, "lower_mark_eV": -9.6, "upper_mark_eV": -3.2}, "O 2p": {"electrons_per_atom": 4.5, "centre_eV": -3.74, "lower_mark_eV": -8.0, "upper_mark_eV": -1.4}, "N 2p": {"electrons_per_atom": 1.8, "centre_eV": -7.71, "lower_mark_eV": -8.3, "upper_mark_eV": -6.5}, "S 3p": {"electrons_per_atom": 1.5, "centre_eV": -7.47, "lower_mark_eV": -11.1, "upper_mark_eV": -3.9}, "Cl 3p": {"electrons_per_atom": 5.1, "centre_eV": -2.71, "lower_mark_eV": -6.1, "upper_mark_eV": -0.8}}, "shares_within_0.3_eV_of_the_valence_band_top_percent": {"C 2p": 69, "Cl 3p": 22, "O 2p": 6, "S 3p": 1, "the rest": 2}, "shares_within_0.3_eV_of_the_conduction_band_bottom_percent": {"O 2p": 42, "C 2p": 30, "N 2p": 25, "the rest": 3}, "shares_of_the_highest_filled_state_percent": {"C 2p": 66, "Cl 3p": 28, "O 2p": 4, "the rest": 1}, "shares_of_the_lowest_empty_state_percent": {"O 2p": 41, "C 2p": 31, "N 2p": 24, "the rest": 3}}, "structure": {"cell": {"a": 7.507, "b": 8.461, "c": 10.583, "alpha": 67.7, "beta": 90.09, "gamma": 88.26}, "sites": [["C", "2i", -0.0042, 0.0258, 0.1785], ["C", "2i", 0.0305, 0.8076, 0.8313], ["C", "2i", 0.1033, 0.3108, 0.1316], ["C", "2i", 0.1644, 0.9794, 0.148], ["C", "2i", 0.2584, 0.3514, 0.6218], ["C", "2i", 0.2557, 0.2682, 0.5313], ["C", "2i", 0.2715, 0.2594, 0.1048], ["C", "2i", 0.3032, 0.0933, 0.1123], ["C", "2i", 0.4205, 0.3703, 0.677], ["C", "2i", 0.4099, 0.2049, 0.4926], ["C", "2i", 0.4283, 0.7771, 0.4514], ["C", "2i", 0.426, 0.6948, 0.3604], ["H", "2i", 0.0745, 0.4396, 0.1255], ["H", "2i", 0.1119, 0.0627, 0.7938], ["H", "2i", 0.1366, 0.402, 0.6486], ["H", "2i", 0.305, 0.8242, 0.4795], ["H", "2i", 0.3784, 0.3488, 0.0767], ["H", "2i", 0.4051, 0.1433, 0.4198], ["H", "2i", 0.4337, 0.0539, 0.0895], ["H", "2i", 0.4264, 0.4372, 0.746], ["O", "2i", 0.0337, 0.6975, 0.1475], ["O", "2i", 0.2398, 0.6016, 0.8338], ["O", "2i", 0.2593, 0.666, 0.3139], ["O", "2i", 0.314, 0.8667, 0.7457], ["O", "2i", 0.3444, 0.7654, 0.0697], ["N", "2i", 0.2078, 0.7548, 0.8017], ["S", "2i", 0.2005, 0.7693, 0.1575], ["Cl", "2i", 0.0514, 0.2412, 0.4661]], "relaxed_in": "r²SCAN+rVV10", "starting_structure": "a measured one from the Crystallography Open Database"}, "ground_state": {"method": "r²SCAN+rVV10", "program": "our DFT code", "energy_above_hull_meV_per_atom": 400, "magnetic_order": "none"}, "notes_on_the_results": {"notes": ["What a shell has below the lowest energy that is counted, as in the 2s bands of N, O and F, is left out, so its count can be short. That limit may run through a band here, so the marks and centres of S 3p may depend on it."]}, "run_times": {"this_property": ["Our DFT code, r²SCAN+rVV10 single point with density of states (56 atoms, 48 k-points, 336-point k-mesh for the density of states): 82 s on 16 vCPUs (AMD EPYC)."]}}